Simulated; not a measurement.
{"formula": "Cd2As2O7", "space_group": "C2/m", "property": "elastic stiffness", "method": {"name": "r²SCAN, from the stresses under strains of about 1% with the atoms relaxed, at 0 K", "program": "dft", "known_error": "In our tests of r²SCAN on semiconductors and insulators without moments, the bulk modulus was typically 6% from the measured one (167 crystals), and the shear modulus 4%, mostly too high (57)."}, "notes": ["The constants are the independent ones, in Voigt's notation, with x along a and y in the plane of a and b.", "The first three moduli are a polycrystal's, as Hill's means of Reuss's and Voigt's bounds, and they give the sound speeds and the Debye temperature. The hydrostatic bulk modulus is a single crystal's, in the limit of zero pressure. The minimum conductivity is Cahill's estimate of what vibrations alone would carry in the same solid fully disordered, at high temperature, and isn't the crystal's.", "An elastically stable crystal can still have unstable vibrations.", "The remaining notes are on the crystal's structure and ground state.", "A real form can lie above another if it is made at high pressure or temperature. DFT can also misrank two forms, as r²SCAN puts rutile above anatase, and hcp Co above bcc.", "The gap in r²SCAN is typically 20 to 30% too narrow, by our tests."], "caution": "The crystal's structure or ground state is in some doubt; see the notes after the results.", "values": {"bulk_modulus_GPa": 105, "shear_modulus_GPa": 35.7, "young_modulus_GPa": 96.2, "poisson_ratio": 0.35, "elastically_stable": true, "elastic_constants_GPa": {"C11": 180, "C12": 73.0, "C13": 88.3, "C22": 132, "C23": 96.2, "C33": 145, "C44": 51.0, "C55": 45.1, "C66": 30.0, "C15": 2.6, "C25": 22.7, "C35": 10.6, "C46": 4.0}, "density_g_per_cm3": 5.34, "hydrostatic_bulk_modulus_GPa": 102, "bulk_modulus_bounds_GPa": [102, 108], "shear_modulus_bounds_GPa": [32.9, 38.5], "universal_anisotropy_index": 0.9, "bulk_over_shear_modulus": 2.94, "young_moduli_along_x_y_z_GPa": [121, 60.3, 65.5], "linear_compressibilities_along_x_y_z_per_TPa": [2.41, 5.2, 2.22], "longitudinal_sound_speed_km_per_s": 5.34, "transverse_sound_speed_km_per_s": 2.59, "mean_sound_speed_km_per_s": 2.91, "debye_temperature_K": 361, "minimum_lattice_thermal_conductivity_W_per_m_K": 1.0}, "structure": {"cell": {"a": 7, "b": 9.067, "c": 4.871, "beta": 101.73}, "sites": [["Cd", "4g", 0, 0.3039, 0], ["As", "4i", 0.227, 0, 0.41], ["O", "2c", 0, 0, 0.5], ["O", "4i", 0.3853, 0, 0.7168], ["O", "8j", 0.2355, 0.1544, 0.2236]], "relaxed_in": "r²SCAN", "starting_structure": "a measured one from the Crystallography Open Database"}, "ground_state": {"method": "r²SCAN", "program": "dft", "energy_above_hull_meV_per_atom": 7, "magnetic_order": "none"}, "notes_on_the_results": {"notes": ["The remaining notes are on the crystal's structure and ground state.", "The crystal lies 7 meV per atom above another structure of this formula, one built by analogy with a form of Cd₂V₂O₇, in space group P-1."]}, "run_times": {"this_property": ["r²SCAN relaxation in a fixed cell for the elastic constants, 9 runs (11 atoms, 128 k-points): from 16 s to 48 s (both of those: 5 steps) on 4 vCPUs, summing to 4.7 min."]}}